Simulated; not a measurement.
{"formula": "GdInO3", "space_group": "P6_3cm", "property": "surface energy and band edges", "of": {"face": "(2 1 -3 0)", "terminations": ["In0.5O (out of GdInO3), with half a plane of O at 0.53 Å, GdIn0.5O (out of GdInO) at 0.69 Å, half a plane of O at 0.87 Å and GdInO3 at 1.39 Å beneath it as cut", "half a plane of O, with 0.5 In (out of GdInO) at 0.17 Å, half a plane of O at 0.34 Å, GdIn0.5O2 (out of GdInO3) at 0.86 Å and GdInO3 at 1.56 Å beneath it as cut"]}, "method": {"name": "r²SCAN on a slab, with HSE06 for the band edges that are marked so", "program": "dft", "known_error": "Magnets with a gap are untested, and on ten faces of other crystals ionisation energies were on average 0.8 eV too low in r²SCAN and 0.4 eV off in HSE06, and up to 1.7 and 1.1 too low."}, "notes": ["The slab was started in the crystal's magnetic order, and no other was tried at the face.", "The band edges are the crystal's own, and leave out the face's states in the gap, which either side may hold.", "The moments are sizes, for each element's outermost atoms, however deep those lie. Each is within a sphere whose radius is about 0.4 of its atom's shortest bond, so a change in that bond at the face changes the value by that alone.", "The cut isn't flat, but goes round some atoms.", "The cut breaks 9.6 Gd–O (2.31 to 2.42 Å) and 4.8 In–O (2.14 to 2.15 Å) bonds per nm², for the two new faces together.", "The slab's two sides differ, so its energy and stress are their means, and any pair of numbers is in the order of the terminations.", "The slab's atoms weren't shaken in DFT, so any distortion that orders the orbitals at the face may have been missed. In our tests with a U on six faces whose ions have a choice of orbitals, shaking lowered two surface energies, by 12 and 23%.", "The slab is bare and stoichiometric. A learned potential (PET-OMat, with Tb for Gd) chose its cut and starting positions, from which r²SCAN relaxed it, with its middle held. A reconstruction may have been missed.", "The remaining notes are on the crystal's structure and ground state.", "The gap of an oxide of Zn, Cd, In or tetravalent Sn in r²SCAN is often half the real one.", "r²SCAN can choose the wrong magnetic order, or give one to a crystal that really has none."], "caution": "The crystal's structure or ground state is in some doubt; see the notes after the results.", "values": {"mean_surface_energy_J_per_m2": 1.09, "ionisation_energy_eV": [5.76, 5.75], "electron_affinity_eV": [3.36, 3.34], "ionisation_energy_hse06_eV": [6.44, 6.44], "electron_affinity_hse06_eV": [3.0, 3.0], "filled_surface_states_above_valence_top_eV": 0.12, "mean_tensile_surface_stress_averaged_over_directions_N_per_m": 0.7, "outer_atoms_move_out_from_slab_middle_A": [{"O": -0.05, "In": -0.19}, {"O": -0.05}], "moment_within_spheres_of_topmost_atoms_μB": [{"Gd": 6.81}, {"Gd": 6.81}], "their_moment_within_spheres_in_the_crystal_μB": [{"Gd": 6.86}, {"Gd": 6.87}]}, "structure": {"cell": {"a": 6.358, "c": 12.344}, "sites": [["Gd", "2a", 0, 0, 0], ["Gd", "4b", "1/3", "2/3", 0.0363], ["In", "6c", 0.3335, 0, 0.2708], ["O", "2a", 0, 0, 0.3], ["O", "4b", "1/3", "2/3", 0.2452], ["O", "6c", 0.3065, 0, 0.101], ["O", "6c", 0.3611, 0, 0.4392]], "relaxed_in": "r²SCAN", "starting_structure": "a measured one from the Crystallography Open Database", "slab": {"atoms": 240, "thickness_A": 16.6, "surface_cell": {"a": 12.34, "b": 16.82, "gamma": 90.0}}}, "ground_state": {"method": "r²SCAN", "program": "dft", "energy_above_hull_meV_per_atom": 0, "magnetic_order": "ferrimagnetic", "kind_of_order_is_decided_in_this_method": false}, "notes_on_the_results": {"notes": ["The remaining notes are on the crystal's structure and ground state.", "Learned potentials relaxed some other structures of this formula and put them higher, and DFT didn't calculate them, so one may still be lower.", "The magnetic order is undecided, since the lowest states are too close to rank with confidence.", "The gap depends on the order: in r²SCAN and on the same k-points, another state, with opposed spins and no net moment, has a gap that is 0.12 eV wider."]}, "run_times": {"this_property": ["The learned potential PET-OMat, first guess at the structure, which DFT may not use (30 atoms): 5 s on 4 vCPUs (AMD EPYC).", "The learned potential PET-OMat, screening and relaxations of candidate slabs, 6 runs: from 14 s (at most 96 atoms) to 6.9 min (at most 200 atoms, 8 faces) on 16 vCPUs, summing to 19 min.", "r²SCAN relaxation in a fixed cell, 6 runs (spin-polarised, cell with vacuum): from 1.8 min (60 atoms, 6 k-points, 6 steps) to 8.1 min (180 atoms, 4 k-points, 6 steps) on 16 vCPUs (AMD EPYC), summing to 30 min.", "r²SCAN single point, 12 runs (spin-polarised): from 61 s (60 atoms, 16 k-points, cell with vacuum) to 9.6 min (240 atoms, 4 k-points, cell with vacuum) on 16 vCPUs (AMD EPYC), summing to 41 min.", "r²SCAN single point, 5 runs (spin-polarised): from 38 s to 90 s (both of those: 30 atoms, 32 k-points) on 4 vCPUs (AMD EPYC), summing to 5.8 min.", "r²SCAN single point with band energies, 2 runs (spin-polarised, cell with vacuum): 5.0 min (90 atoms, 8 k-points, bands at 14 k-points) and 14 min (180 atoms, 4 k-points, bands at 12 k-points) on 16 vCPUs (AMD EPYC).", "r²SCAN single point with band energies (30 atoms, 32 k-points, bands at 1 k-point, spin-polarised): 37 s on 4 vCPUs (AMD EPYC).", "r²SCAN single point with band energies (240 atoms, 4 k-points, bands at 14 k-points, spin-polarised, cell with vacuum): 26 min on 32 vCPUs (Intel Xeon).", "HSE06 single point (30 atoms, 32 k-points, spin-polarised): 84 s on 16 vCPUs (AMD EPYC).", "HSE06 single point, 2 runs (spin-polarised, cell with vacuum): 59 min (150 atoms, 1 k-point) and 3.8 h (120 atoms, 2 k-points) on 32 vCPUs (Intel Xeon).", "HSE06 single point (60 atoms, 2 k-points, spin-polarised, cell with vacuum): 33 min on 16 vCPUs (AMD EPYC).", "Together these used 204 vCPU-hours.", "These runs were for 4 cuts of its faces together."]}}